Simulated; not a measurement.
{"formula": "Bi4NiS7", "space_group": "C2/m", "property": "relaxed structure and formation energy", "method": {"name": "r²SCAN", "program": "dft", "known_error": "On compounds other than oxides and halides in our tests, it missed measured formation enthalpies by 0.06 eV per atom and volumes by 1.6% on average. Its competing phases and elements may have used any of our builds. Put on one zero, their energies agreed within 0.13 meV per atom in nine of ten, but about one magnetic run in fifty ended in another state."}, "notes": ["A learned potential took the relaxation's first steps, and DFT finished it. No distortion of lower symmetry was looked for, except any that an order of spins or orbitals brings, so the crystal may be unstable against one.", "The values with spin–orbit coupling rest on a further run, with no atom moved and the spins started along c. All the others leave it out. In our tests on four compounds of Pb, formation energies lay 0.12 eV per atom below measured enthalpies on average without the coupling, and 0.03 below with it.", "The hull is built from a list of measured and predicted phases of these elements, in the same method. Most of those were relaxed by a learned potential and then loosely by DFT, which in a few left the potential's cell as it was.", "In our tests the cohesive energies of 22 transition metals missed by 0.4 eV per atom on average, and a compound carries its elements' errors in proportion.", "Without spin–orbit coupling, which lowers free atoms of Tl, Pb, Bi and Po, the cohesive energy is too high.", "A label such as Bi1 counts that element's sites, in the structure's order.", "Our list of phases has no other structure of this formula, so none was compared.", "Its gap is called direct or indirect in the zone of the magnetic cell, which is twice as large as the crystal's primitive cell and folds its bands.", "Without spin–orbit coupling, the gap in r²SCAN of a compound of Pb, Bi or Po can be far wider than the real one, as it is in PbTe and Bi₂Te₃.", "With spin–orbit coupling a gap in r²SCAN is usually too narrow, so it needn't be nearer the real one than the gap without.", "r²SCAN can choose the wrong magnetic order, or give one to a crystal that really has none."], "structure": {"cell": {"a": 12.629, "b": 3.948, "c": 11.958, "beta": 104.12}, "sites": [["Bi", "4i", 0.12, 0, 0.4208], ["Bi", "4i", 0.3201, 0, 0.1583], ["Ni", "2a", 0, 0, 0], ["S", "2d", 0, 0.5, 0.5], ["S", "4i", 0.0289, 0, 0.8138], ["S", "4i", 0.2503, 0, 0.6388], ["S", "4i", 0.3594, 0, 0.9538]], "relaxed_in": "r²SCAN", "before_relaxation": {"source": "a guess, made by putting other elements into another crystal's structure, and relaxing or resizing it with learned potentials", "space_group": "C2/m", "cell": {"a": 12.716, "b": 3.954, "c": 11.936, "beta": 104.55}, "sites": [["Bi", "4i", 0.1201, 0, 0.4223], ["Bi", "4i", 0.3207, 0, 0.1578], ["Ni", "2a", 0, 0, 0], ["S", "2d", 0, 0.5, 0.5], ["S", "4i", 0.0295, 0, 0.8142], ["S", "4i", 0.2526, 0, 0.6396], ["S", "4i", 0.3603, 0, 0.9532]]}}, "values": {"formation_energy_eV_per_atom": -0.409, "energy_above_hull_meV_per_atom": 28, "cohesive_energy_eV_per_atom": 3.28, "band_gap_eV": 1.07, "gap_is_direct": false, "least_direct_gap_eV": 1.15, "density_g_per_cm3": 6.43, "volume_Å3_per_atom": 24.09, "magnetic_order": "antiferromagnetic", "kind_of_order_is_decided_in_this_method": true, "net_moment_μB_per_formula_unit": 0.0, "formation_energy_with_spin_orbit_eV_per_atom": -0.303, "band_gap_with_spin_orbit_eV": 0.58, "dimensions_of_bonding": 3, "is_polar": false, "nearest_neighbours_Å": {"Ni–S": 2.34, "Bi–S": 2.61}, "neighbours": {"Bi1": "6 S at 2.72 to 2.97 Å [BiS₆ octahedron, angles 86 to 93°]", "Bi2": "7 S (3 at 2.61 to 2.71 and 4 at 3.06 to 3.41 Å)", "Ni": "6 S (2 at 2.34 and 4 at 2.62 Å) [NiS₆ octahedron, uneven bonds, angles 82 to 98°]", "S1": "4 Bi at 2.79 Å", "S2": "1 Ni at 2.34 Å and 3 Bi (2 at 2.71 and 1 at 2.97 Å)", "S3": "5 Bi (1 at 2.72, 2 at 2.77 and 2 at 3.41 Å)", "S4": "3 Bi (1 at 2.61 and 2 at 3.06 Å) and 2 Ni at 2.62 Å"}, "shortest_distances_of_other_pairs_Å": {"Bi–Ni": 3.84, "Bi–Bi": 3.9, "Ni–Ni": 3.95}, "lowest_mixture_of_other_formulas": [{"formula": "Bi2S3", "space_group": "Pnma", "share_of_atoms": 0.833, "formation_energy_eV_per_atom": -0.427, "structure_is_from": "the Materials Project"}, {"formula": "NiS", "space_group": "P6_3/mmc", "share_of_atoms": 0.167, "formation_energy_eV_per_atom": -0.486}], "energy_above_that_mixture_meV_per_atom": 28}, "notes_on_the_results": {"notes": ["Through its 6 S, Bi1 shares edges with 6 Bi, and corners with 8 Bi (Bi–S–Bi 112 to 180°) and 1 Ni. Through its 7 S, Bi2 shares faces with 2 Bi, edges with 3 Bi and 3 Ni, and corners with 6 Bi and 2 Ni. Through its 6 S, Ni shares edges with 6 Bi and 2 Ni, and corners with 6 Bi.", "The formation energy is relative to rhombohedral Bi, ferromagnetic fcc Ni and orthorhombic S₈.", "The relaxed crystal is itself among the listed phases, one built by analogy with a form of Bi₄MnS₇."]}, "run_times": {"relaxation_and_ground_state": ["The learned potential PET-OMat, first guess at the structure, which DFT may not use (12 atoms): 10 s on 4 vCPUs (AMD EPYC).", "r²SCAN single point, 4 runs (12 atoms): from 11 s (60 k-points, light settings) to 19 s (64 k-points, spin-polarised, light settings) on 4 vCPUs (AMD EPYC), summing to 58 s.", "r²SCAN single point, 10 runs (spin-polarised): from 9 s (12 atoms, 80 k-points, light settings) to 17 s (12 atoms, 160 k-points) on 16 vCPUs (AMD EPYC), summing to 2.3 min.", "r²SCAN relaxation (12 atoms, 80 k-points, spin-polarised, 7 steps): 22 s on 16 vCPUs (AMD EPYC).", "r²SCAN single point with band energies, 4 runs (24 atoms, spin-polarised): from 11 s (15 k-points, bands at 15 k-points) to 52 s (80 k-points, bands at 69 k-points) on 16 vCPUs (AMD EPYC), summing to 2.0 min.", "r²SCAN+SOC single point with band energies, 2 runs (24 atoms, 15 k-points): 38 s (with a search for the band edges over many further k-points) and 57 s (bands at 15 k-points) on 16 vCPUs (AMD EPYC).", "Together these used 1.8 vCPU-hours."]}}